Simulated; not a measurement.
{"formula": "SrPd2Si2", "space_group": "I4/mmm", "property": "phonon spectrum", "method": {"name": "harmonic phonons by finite displacements in r²SCAN", "program": "The DFT code for the forces and phonopy 4.13 for the interpolation, with our own scripts for the force constants and sums", "known_error": "In our tests on crystals that r²SCAN makes metals without moments, the entropy at 298 K was typically 2% from the measured one and at worst 13% too low (13 crystals), the highest optical frequency at Γ, without any longitudinal shift, typically 4% and at worst 14% (14), and the zone's boundary wasn't tested."}, "notes": ["The force constants are from frozen waves at 10 distinct wavevectors, on a superlattice that is at least 12 Å across.", "The electrons are smeared by 0.15 eV, which weakens any anomaly that comes from the Fermi surface.", "The sums over the modes are given whether or not the crystal survives to each temperature, and leave out anharmonicity, thermal expansion and the electrons' part.", "The k-points can move a metal's low modes far: in our tests a denser mesh raised one by half in one metal, and made a large imaginary one real in another.", "An instability that the Fermi surface causes between the calculated wavevectors could be missed, as could a weak one to a uniform strain.", "The Debye temperature is that of a Debye spectrum with the same mean frequency, and can lie far from the usual one, which rests on the sound waves.", "The dispersion's lines are in the reciprocal axes of the conventional cell, and run from Γ up to the wave that doubles the primitive cell. A point with * is interpolated, which is least sure for the lowest branches, and can make a real mode imaginary.", "Wavevectors q are in the reciprocal axes of the conventional cell."], "structure": {"cell": {"a": 4.313, "c": 9.949}, "sites": [["Sr", "2a", 0, 0, 0], ["Pd", "4d", 0, 0.5, 0.25], ["Si", "4e", 0, 0, 0.3733]], "relaxed_in": "r²SCAN", "starting_structure": "a calculated one from the Materials Project"}, "values": {"has_imaginary_modes": false, "highest_frequency_cm-1": 298, "optical_frequencies_at_gamma_cm-1": [98, 98, 118, 130, 130, 158, 259, 274, 274, 289, 289, 293], "frequencies_at_zone_boundary_cm-1": {"q = (1/2, 0, 1/2)": [66, 66, 89, 94, 105, 113, 129, 134, 147, 234, 266, 267, 271, 284, 298], "q = (0, 0, 1)": [82, 82, 93, 93, 112, 112, 116, 120, 138, 253, 267, 273, 273, 274, 274], "q = (1/2, 1/2, 0)": [101, 105, 108, 112, 119, 120, 126, 139, 147, 231, 244, 266, 277, 284, 290]}, "dispersion_cm-1": {"(ζ, 0, 0)": {"ζ = 0": [0, 0, 0, 98, 98, 118, 130, 130, 158, 259, 274, 274, 289, 289, 293], "ζ = 1/4*": [37, 55, 83, 90, 98, 114, 128, 133, 150, 250, 263, 271, 288, 288, 292], "ζ = 1/2": [62, 70, 86, 96, 105, 113, 129, 138, 147, 233, 262, 268, 280, 284, 291], "ζ = 3/4*": [72, 82, 82, 96, 96, 116, 120, 138, 140, 242, 270, 270, 272, 280, 286], "ζ = 1": [82, 82, 93, 93, 112, 112, 116, 120, 138, 253, 267, 273, 273, 274, 274]}, "(ζ, ζ, 0)": {"ζ = 0": [0, 0, 0, 98, 98, 118, 130, 130, 158, 259, 274, 274, 289, 289, 293], "ζ = 1/8*": [41, 41, 53, 85, 107, 116, 128, 131, 154, 255, 268, 272, 288, 290, 293], "ζ = 1/4": [72, 75, 78, 89, 112, 118, 133, 133, 146, 244, 262, 268, 279, 284, 296], "ζ = 3/8*": [92, 100, 102, 107, 114, 118, 130, 132, 147, 235, 252, 266, 279, 282, 290], "ζ = 1/2": [101, 105, 108, 112, 119, 120, 126, 139, 147, 231, 244, 266, 277, 284, 290]}, "(0, 0, ζ)": {"ζ = 0": [0, 0, 0, 98, 98, 118, 130, 130, 158, 259, 274, 274, 289, 289, 293], "ζ = 1/4*": [26, 26, 39, 98, 98, 119, 128, 128, 157, 259, 274, 274, 288, 288, 293], "ζ = 1/2": [50, 50, 75, 98, 98, 119, 123, 123, 152, 257, 274, 274, 285, 285, 288], "ζ = 3/4*": [71, 71, 96, 96, 105, 117, 117, 117, 145, 253, 273, 273, 276, 279, 279], "ζ = 1": [82, 82, 93, 93, 112, 112, 116, 120, 138, 253, 267, 273, 273, 274, 274]}}, "density_of_states": {"bin_width_cm-1": 20, "percent_of_modes": [0, 1, 2, 8, 12, 17, 13, 8, 0, 0, 0, 4, 5, 17, 14]}, "mean_frequency_cm-1": 172, "mean_frequency_by_element_cm-1": {"Sr": 129, "Pd": 110, "Si": 256}, "debye_temperature_of_the_mean_frequency_K": 331, "widest_gap_cm-1": 72, "branch_groups": [{"branches": 9, "range_cm-1": [0, 158], "kinetic_energy_percent": {"Pd": 62, "Sr": 32}}, {"branches": 6, "range_cm-1": [230, 298], "kinetic_energy_percent": {"Si": 92}}], "zero_point_energy_meV_per_atom": 32.1, "vibrational_free_energy_meV_per_atom": {"50 K": 32, "100 K": 28, "200 K": 8, "298 K": -22, "600 K": -156, "1000 K": -393}, "vibrational_entropy_J_per_K_mol_atoms": {"50 K": 3.6, "100 K": 11.6, "200 K": 24.7, "298 K": 33.6, "600 K": 50.4, "1000 K": 63.1}, "isochoric_heat_capacity_J_per_K_mol_atoms": {"50 K": 7.6, "100 K": 15.5, "200 K": 21.6, "298 K": 23.3, "600 K": 24.5, "1000 K": 24.8}, "isochoric_specific_heat_at_298_K_J_per_g_K": 0.327, "mean_on_site_force_constant_N_per_m": {"Sr": 92, "Pd": 91, "Si": 113}, "rms_displacement_along_one_axis_at_298_K_Å": {"Sr": 0.083, "Pd": 0.093, "Si": 0.087}, "rms_displacement_along_one_axis_at_0_K_Å": {"Sr": 0.04, "Pd": 0.041, "Si": 0.052}, "rms_displacement_by_axis_at_298_K_Å": {"Sr": {"c": 0.082, "perpendicular to c": 0.084}, "Pd": {"c": 0.082, "perpendicular to c": 0.098}, "Si": {"c": 0.09, "perpendicular to c": 0.085}}}, "ground_state": {"method": "r²SCAN", "program": "dft", "energy_above_hull_meV_per_atom": 0, "magnetic_order": "none"}, "notes_on_the_results": {"notes": ["The zone's boundary is listed only where a wave doubles the cell. The softest mode there has 90% of its kinetic energy on Pd, and moves the atoms mostly perpendicular to c. Pd moves furthest."]}, "run_times": {"this_property": ["r²SCAN single point (5 atoms, 1,024 k-points): 9 s on 4 vCPUs (Intel Xeon).", "r²SCAN single point, 35 runs: from 16 s (5 atoms, 1,024 k-points) to 2.0 min (20 atoms, 256 k-points) on 16 vCPUs, summing to 29 min.", "phonopy, phonon spectrum and thermal properties from given force constants (5 atoms): 1 s on 4 vCPUs (AMD EPYC).", "phonopy, phonon density of states from given force constants (5 atoms): 1 s on 4 vCPUs (AMD EPYC).", "phonopy, phonon dispersion from given force constants (5 atoms): 2 s on 4 vCPUs (AMD EPYC).", "Together these used 7.6 vCPU-hours."]}}